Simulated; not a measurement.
{"formula": "Sr3Mn2O7", "space_group": "I4/mmm", "property": "altermagnetism and spin splitting", "method": {"name": "r²SCAN+U (U = 1.7 eV on Mn)", "program": "dft", "known_error": "Its classing of a given order agreed with a second analysis for all 137 antiferromagnets in our tests, so it is as sure as the calculated order and structure."}, "notes": ["The remaining notes are on the crystal's structure and ground state.", "In our tests on oxides, the gap in r²SCAN with a U missed measured ones by 0.5 eV on average, and was about as often too wide as too narrow.", "r²SCAN+U can choose the wrong magnetic order, or give one to a crystal that really has none."], "values": {"is_altermagnet": false, "largest_spin_moment_within_a_sphere_μB": 2.54}, "structure": {"cell": {"a": 3.796, "c": 20.079}, "sites": [["Sr", "2a", 0, 0, 0], ["Sr", "4e", 0, 0, 0.1835], ["Mn", "4e", 0, 0, 0.4035], ["O", "2b", 0, 0, 0.5], ["O", "4e", 0, 0, 0.3085], ["O", "8g", 0, 0.5, 0.0957]], "relaxed_in": "r²SCAN+U (U = 1.7 eV on Mn)", "starting_structure": "a calculated one from the Materials Project"}, "ground_state": {"method": "r²SCAN+U", "program": "dft", "energy_above_hull_meV_per_atom": 13, "magnetic_order": "antiferromagnetic"}, "notes_on_the_results": {"notes": ["In the calculated order, spins are opposed in all of the Mn–Mn pairs at 3.80 Å and in all at 3.88 Å. The real crystal's pattern can be another.", "It isn't an altermagnet, since a translation takes one spin's atoms to the other's, which makes the two spins' bands the same at every k-point. None of the orders that were searched is one."]}}